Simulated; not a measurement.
{"formula": "C9H9N3O4", "space_group": "P-1", "property": "spin–orbit splittings at the band edges", "method": {"name": "r²SCAN with spin–orbit coupling", "program": "dft", "known_error": "In our tests on 11 semiconductors with no atom heavier than tellurium, r²SCAN's split-off energies were typically 5% under the measured ones (in Carrier and Wei, arXiv:cond-mat/0403409), while its gaps are usually too narrow, and its spin splittings have had only one test against measurement (Sakano et al., arXiv:1205.3005)."}, "notes": ["The bands, and so the gap, were made self-consistent with spin–orbit coupling, with no atom moved.", "The crystal has an inversion, which with time reversal keeps every level twofold, so no band's spins are split.", "Coordinates of k are in the reciprocal axes of the conventional cell.", "The remaining notes are on the crystal's structure and ground state.", "In a crystal of molecules, the gap in r²SCAN+rVV10 was typically 35 to 45% narrower than by G₀W₀ in our tests."], "structure": {"cell": {"a": 6.756, "b": 7.734, "c": 10.129, "alpha": 76.08, "beta": 91.07, "gamma": 68.38}, "sites": [["C", "2i", 0.0032, 0.2459, 0.2722], ["C", "2i", 0.1164, 0.615, 0.6528], ["C", "2i", 0.1195, 0.1994, 0.0618], ["C", "2i", 0.161, 0.6595, 0.5173], ["C", "2i", 0.2646, 0.4819, 0.4918], ["C", "2i", 0.3189, 0.0411, 0.7629], ["C", "2i", 0.3446, 0.4315, 0.3672], ["C", "2i", 0.3688, 0.1365, 0.6337], ["C", "2i", 0.3846, 0.5517, 0.1382], ["H", "2i", 0.0604, 0.0849, 0.0686], ["H", "2i", 0.0945, 0.2886, 0.9574], ["H", "2i", 0.1243, 0.8001, 0.4478], ["H", "2i", 0.2889, 0.1389, 0.1009], ["H", "2i", 0.3068, 0.0962, 0.5505], ["H", "2i", 0.2783, 0.4936, 0.0992], ["H", "2i", 0.3644, 0.6913, 0.0715], ["H", "2i", 0.4502, 0.5506, 0.8495], ["H", "2i", 0.4565, 0.9144, 0.3644], ["O", "2i", -0.0013, 0.3279, 0.1404], ["O", "2i", 0.0974, 0.0748, 0.328], ["O", "2i", 0.3254, 0.5874, 0.2688], ["O", "2i", 0.4167, 0.2675, 0.3555], ["N", "2i", 0.1876, 0.4233, 0.7081], ["N", "2i", 0.2751, 0.3458, 0.6097], ["N", "2i", 0.2886, 0.9538, 0.8641]], "relaxed_in": "r²SCAN+rVV10", "starting_structure": "a measured one from the Crystallography Open Database"}, "values": {"r²SCAN_gap_without_the_coupling_eV": 4.11, "r²SCAN_gap_with_the_coupling_eV": 4.11, "valence_top_at": "zone-boundary point k = (0.5, 0, −0.5)", "conduction_bottom_at": "zone-boundary point k = (0, 0, 0.5)", "valence_spin_splitting_meV": 0, "valence_spin_splitting_coefficient_α_eV_Å": 0, "conduction_spin_splitting_meV": 0, "conduction_spin_splitting_coefficient_α_eV_Å": 0}, "ground_state": {"method": "r²SCAN+rVV10", "program": "dft", "energy_above_hull_meV_per_atom": 303, "magnetic_order": "none"}, "notes_on_the_results": {"notes": ["Without the coupling, neither edge is a threefold level that lies clear of the other bands, so no split-off energy is given.", "The remaining notes are on the crystal's structure and ground state.", "Its volume ends 9% smaller and its cell's c ends 9% shorter than in the measured structure from which it began. The calculation leaves out thermal and zero-point expansion."]}, "run_times": {"this_property": ["r²SCAN single point, 2 runs (50 atoms): 7 s (24 k-points) and 12 s (90 k-points) on 16 vCPUs (AMD EPYC).", "r²SCAN single point with band energies, 2 runs (50 atoms, 24 k-points): 11 s (bands at 51 k-points) and 18 s (bands at 93 k-points) on 16 vCPUs (AMD EPYC).", "r²SCAN+SOC single point with band energies (50 atoms, 24 k-points, with a search for the band edges over many further k-points): 20 s on 16 vCPUs (AMD EPYC).", "Together these used 18 vCPU-minutes."]}}